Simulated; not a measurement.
{"material": "amorphous Sn₇₀Si₃₀ oxide", "family": "amorphous oxide semiconductors", "design": {"base": "Sn", "second": "Si", "second_percent": 30, "third": null, "third_percent": 0, "fourth": null, "fourth_percent": 0}, "nominal_atomic_percent": {"O": 66.67, "Si": 10.0, "Sn": 23.33}, "method": "One cell of this glass, which learned potentials quenched from the melt and DFT then relaxed. One cell's values scatter about the glass's. Springs kept the hot anions from pairing. So fast a quench leaves more disorder than a real glass has, and the composition may really crystallise or unmix. VASP then calculated the cells in r²SCAN+rVV10 at one k-point, without spin. A cell counts as relaxed if no force is over 0.15 eV/Å. A learned potential proposes how the ions follow a strain or a field, and directions in which it slides are pinned. That can leave one cell's modulus a fifth too high. The moduli are Voigt's averages, an upper bound. Neighbours are counted within 1.32 times the cation's usual distance to its three nearest anions, and their means are over the cations. The mean bond length averages each kind of bond's median. The formation energy is from the elements' crystals and molecules, whose runs had their own cutoff and k-meshes, with no correction. The electrons' responses are plain r²SCAN's. The spectrum is of independent electrons on a finer mesh, with the empty bands raised by HSE06's shift. Tauc's line is fitted where α is 30,000 to 200,000 per cm, and no gap is given where it ends well below the cells' lowest transitions. The index is at 633 nm, from ε∞ in a finite field, with that spectrum's dispersion.", "check_against_measurements": {"summary": "Against measurements on dense films and bulk glasses of oxides and oxynitrides, this method's mean error, and its root-mean-square error in a change, were: density 1% low and 5% (45 cases); Young's modulus 18% low and 21% (29 cases); index 1% high and 3% (34 cases); dielectric constant κ 3% low and 37% (76 cases); Tauc gap 13% low and 23% (31 cases, and 1 with no value). Over amorphous materials of all sorts, they were 1% high and 2% for 50 bond lengths, and 1% high and 13% for 53 coordination numbers. No formation energy or thermal conductivity was compared.", "properties": {"density": {"bar": "met", "least_change_taken_as_resolved": "12%"}, "Young's modulus": {"bar": "missed, with an error in a change of 21% (23% among films), against a bar of 11% and 64% for predicting no change", "least_change_taken_as_resolved": "26%"}, "refractive index": {"bar": "missed, with an error in a change of 4.1% among films, against a bar of 3.5% and 19% for predicting no change", "least_change_taken_as_resolved": "7%"}, "dielectric constant κ": {"bar": "missed, with an error in a change of 37% (45% among films), against a bar of 15% and 90% for predicting no change", "least_change_taken_as_resolved": "57%"}, "mean bond length": {"bar": "missed, with an error in a change of 2.7% among films, against a bar of 2% and 22% for predicting no change", "least_change_taken_as_resolved": "4%"}, "mean coordination number": {"bar": "missed, with an error in a change of 13% (15% among films), against a bar of 10% and 69% for predicting no change", "least_change_taken_as_resolved": "17%"}}}, "atoms_in_the_cell": {"O": 68, "Si": 10, "Sn": 24}, "density_g_per_cm3": 5.024, "youngs_modulus_gpa": 74.467, "mean_coordination": 5.118, "mean_bond_length_angstrom": 1.952, "formation_energy_ev_per_atom": -2.026, "bulk_modulus_gpa": 59.366, "shear_modulus_gpa": 28.842, "failures": [], "structure_from_the_learned_potential": {"cubic_cell_side_angstrom": 11.179, "positions_angstrom": {"O": [[8.392, 5.207, 1.517], [0.96, 4.96, 0.268], [1.087, 0.574, 4.552], [5.839, 3.619, 9.863], [2.781, 0.552, 2.36], [5.745, 4.282, 1.246], [3.916, 7.831, 10.954], [4.696, 8.198, 2.153], [4.297, 10.247, 6.932], [0.614, 7.78, 0.831], [1.811, 6.407, 4.078], [1.864, 4.379, 8.805], [8.598, 1.49, 5.99], [3.026, 3.506, 2.168], [8.519, 9.011, 1.299], [5.649, 10.761, 1.514], [1.594, 6.067, 6.822], [3.34, 1.459, 6.149], [6.861, 8.342, 6.647], [5.081, 7.372, 8.423], [10.489, 5.424, 5.187], [9.401, 6.849, 10.584], [5.918, 5.766, 6.411], [10.096, 3.637, 10.815], [7.571, 6.319, 8.264], [7.777, 1.276, 3.119], [2.778, 6.304, 1.754], [8.392, 2.182, 8.429], [4.885, 1.893, 3.577], [4.326, 4.202, 4.941], [1.199, 8.793, 5.542], [1.394, 6.989, 9.279], [10.505, 10.836, 6.95], [9.568, 3.466, 4.138], [4.279, 10.44, 3.971], [4.906, 5.893, 2.977], [3.213, 11.002, 11.154], [2.22, 8.993, 2.561], [0.922, 1.631, 0.386], [4.238, 4.053, 7.461], [2.796, 2.705, 10.301], [6.465, 3.093, 6.196], [10.937, 1.924, 9.087], [5.132, 1.322, 8.136], [6.768, 9.471, 3.833], [6.266, 0.248, 5.465], [0.952, 10.547, 10.001], [4.322, 7.874, 5.256], [11.054, 3.025, 6.381], [10.017, 7.795, 6.882], [3.735, 5.412, 10.715], [8.774, 8.711, 9.058], [7.716, 10.831, 7.927], [10.708, 5.342, 8.43], [5.99, 9.253, 10.066], [2.715, 0.531, 8.517], [0.381, 10.421, 1.349], [10.811, 5.467, 2.473], [9.784, 0.389, 10.996], [4.976, 1.962, 0.622], [9.205, 9.771, 5.001], [7.524, 2.414, 0.323], [10.782, 8.865, 3.207], [3.34, 9.311, 9.159], [8.514, 7.058, 4.118], [7.048, 4.224, 3.787], [1.071, 3.617, 4.102], [6.637, 6.771, 0.019]], "Si": [[1.115, 5.736, 8.29], [6.336, 6.942, 7.436], [10.954, 3.836, 5.016], [3.899, 0.558, 7.384], [0.186, 0.151, 0.041], [6.057, 3.052, 0.179], [2.552, 10.61, 9.685], [4.666, 8.459, 9.588], [0.678, 8.953, 1.946], [5.246, 4.291, 6.246]], "Sn": [[8.755, 9.462, 7.059], [2.12, 6.742, 11.073], [7.678, 8.381, 10.806], [8.572, 8.806, 3.261], [0.469, 7.004, 5.549], [3.986, 4.016, 9.339], [3.053, 1.822, 0.892], [10.086, 5.446, 0.582], [0.003, 10.239, 5.042], [8.83, 5.294, 3.404], [5.442, 9.471, 5.522], [0.832, 3.238, 10.153], [5.024, 6.357, 0.986], [1.577, 4.891, 2.652], [5.002, 3.884, 3.121], [8.991, 2.04, 10.31], [3.073, 0.892, 4.319], [6.148, 0.211, 3.296], [6.854, 1.254, 7.207], [7.781, 2.562, 4.57], [9.424, 6.828, 8.587], [3.871, 9.991, 1.737], [3.53, 7.357, 3.571], [10.097, 1.599, 7.323]]}}, "structure_relaxed_by_dft": {"cubic_cell_side_angstrom": 11.171, "positions_angstrom": {"O": [[8.379, 5.191, 1.529], [0.963, 4.94, 0.266], [1.088, 0.572, 4.539], [5.844, 3.621, 9.849], [2.788, 0.549, 2.352], [5.736, 4.291, 1.239], [3.898, 7.837, 10.944], [4.708, 8.198, 2.146], [4.307, 10.25, 6.936], [0.624, 7.777, 0.823], [1.822, 6.4, 4.083], [1.853, 4.363, 8.794], [8.599, 1.49, 5.99], [3.024, 3.503, 2.17], [8.511, 8.996, 1.306], [5.647, 10.757, 1.5], [1.591, 6.061, 6.809], [3.336, 1.468, 6.14], [6.858, 8.349, 6.649], [5.074, 7.358, 8.411], [10.483, 5.417, 5.181], [9.4, 6.83, 10.58], [5.934, 5.767, 6.389], [10.08, 3.631, 10.806], [7.574, 6.322, 8.258], [7.781, 1.273, 3.112], [2.776, 6.295, 1.748], [8.38, 2.184, 8.431], [4.888, 1.894, 3.564], [4.319, 4.197, 4.933], [1.21, 8.795, 5.547], [1.369, 6.969, 9.272], [10.506, 10.829, 6.968], [9.552, 3.453, 4.146], [4.274, 10.439, 3.973], [4.907, 5.898, 2.982], [3.209, 10.984, 11.137], [2.222, 8.982, 2.563], [0.921, 1.629, 0.392], [4.235, 4.083, 7.458], [2.797, 2.687, 10.283], [6.46, 3.099, 6.192], [10.941, 1.917, 9.081], [5.116, 1.345, 8.136], [6.77, 9.465, 3.831], [6.27, 0.265, 5.463], [0.941, 10.53, 10.004], [4.325, 7.882, 5.249], [11.049, 3.018, 6.386], [10.014, 7.789, 6.877], [3.736, 5.416, 10.688], [8.775, 8.717, 9.063], [7.699, 10.828, 7.928], [10.685, 5.322, 8.407], [5.98, 9.242, 10.054], [2.697, 0.526, 8.502], [0.377, 10.414, 1.363], [10.81, 5.472, 2.471], [9.766, 0.382, 10.997], [4.976, 1.963, 0.619], [9.205, 9.778, 5.006], [7.526, 2.425, 0.338], [10.775, 8.832, 3.209], [3.323, 9.294, 9.135], [8.499, 7.05, 4.11], [7.042, 4.218, 3.79], [1.068, 3.598, 4.091], [6.636, 6.765, 0.023]], "Si": [[1.103, 5.717, 8.274], [6.336, 6.941, 7.424], [10.946, 3.823, 5.015], [3.89, 0.569, 7.379], [0.18, 0.15, 0.054], [6.058, 3.058, 0.178], [2.538, 10.594, 9.669], [4.653, 8.45, 9.57], [0.68, 8.942, 1.949], [5.244, 4.297, 6.238]], "Sn": [[8.759, 9.464, 7.071], [2.113, 6.726, 11.059], [7.668, 8.38, 10.8], [8.579, 8.804, 3.27], [0.47, 7.005, 5.542], [3.984, 4.0, 9.332], [3.056, 1.823, 0.89], [10.074, 5.427, 0.589], [0.012, 10.24, 5.06], [8.826, 5.281, 3.414], [5.444, 9.479, 5.518], [0.829, 3.231, 10.15], [5.013, 6.354, 0.983], [1.581, 4.89, 2.66], [5.007, 3.889, 3.115], [8.977, 2.034, 10.31], [3.078, 0.909, 4.305], [6.147, 0.21, 3.282], [6.845, 1.267, 7.209], [7.765, 2.55, 4.57], [9.429, 6.828, 8.586], [3.871, 9.976, 1.717], [3.535, 7.357, 3.565], [10.09, 1.601, 7.325]]}}, "run_times": ["melt and quench on the learned potential PET-MAD-S 1.6, 6 runs (99 to 102 atoms): 2,658 to 4,437 s each on 16 vCPUs (AMD EPYC, Intel Xeon).", "r²SCAN+rVV10 relaxation in VASP, 6 runs (99 to 102 atoms): 332 to 979 s each on 16 vCPUs (AMD EPYC, Intel Xeon).", "r²SCAN response to a field in VASP, 4 runs (99 to 102 atoms): 1,053 to 2,056 s each on 16 vCPUs (AMD EPYC, Intel Xeon).", "r²SCAN+rVV10 force constants in VASP, 4 runs (99 to 102 atoms): 563 to 956 s each on 16 vCPUs (AMD EPYC, Intel Xeon).", "r²SCAN+rVV10 elastic constants in VASP, 5 runs (99 to 102 atoms): 1,088 to 2,175 s each on 16 vCPUs (AMD EPYC, Intel Xeon).", "HSE06 levels in VASP, 4 runs (99 to 102 atoms): 161 to 219 s each on 16 vCPUs (AMD EPYC, Intel Xeon).", "r²SCAN optical spectrum in VASP, 4 runs (99 to 102 atoms): 1,072 to 1,191 s each on 16 vCPUs (AMD EPYC).", "r²SCAN+rVV10 elastic constants in VASP, with no result: 1,769 s on 16 vCPUs (AMD EPYC)."]}